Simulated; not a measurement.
{"formula": "LaTe2", "space_group": "Pma2", "property": "phonon-limited electrical resistivity", "method": {"name": "Harmonic phonons and their coupling to the electrons by linear response in PBEsol, with spin–orbit coupling, and then the Boltzmann equation, whose result our own script scales to the converged plasma energy", "program": "dft", "known_error": "In our tests on 16 heavy metals it gave 0.6 to 1.3 times the measured resistivities, and typically 0.85 times."}, "notes": ["The mesh of phonons stands for a supercell 16 Å wide. The electrons' smearing of 0.4 eV, with which the phonons were calculated, can hide a weak charge-density wave. For the sums over the Fermi surface, the phonons and their coupling were interpolated onto a much denser mesh.", "The resistivity that is given without an axis is the inverse of the conductivity's mean over directions, the mean free path is a mean too, and the plasma energy a root mean square.", "In our tests on 19 superconductors, which were without spin–orbit coupling, λ in PBEsol missed the value inferred from experiment by a factor of 1.4 on average.", "It's in PBEsol since we don't run r²SCAN's linear response with spin–orbit coupling.", "The remaining notes are on the crystal's structure and ground state.", "A measured crystal that otherwise matches it is reported with a distortion to a lower symmetry, which the calculated one lacks."], "caution": "Some of these results are doubtful; see the notes after them.", "structure": {"cell": {"a": 9.173, "b": 4.559, "c": 9.192}, "sites": [["La", "2a", 0, 0, 0], ["La", "2c", 0.25, 0.4763, 0.4528], ["Te", "2a", 0, 0, 0.36], ["Te", "2b", 0, 0.5, 0.7276], ["Te", "2c", 0.25, 0.494, 0.093], ["Te", "2c", 0.25, 0.9426, 0.7262]], "relaxed_in": "r²SCAN+rVV10", "starting_structure": "a calculated one from the Materials Project"}, "values": {"resistivity_300K_microohm_cm": 44, "resistivity_by_axis_300K_microohm_cm": {"a": 30, "c": 330}, "resistivity_rise_300K_percent_per_K": 0.34, "resistivity_77K_microohm_cm": 10, "resistivity_of_8nm_wire_along_best_of_three_axes_300K_microohm_cm": 59, "current_weighted_mean_free_path_300K_nm": 10, "drude_lifetime_300K_fs": 5.5, "electronic_thermal_conductivity_by_wiedemann_franz_300K_W_per_m_K": 17, "plasma_energy_eV": 4.5, "plasma_energy_by_axis_eV": {"a": 5.5, "c": 0.72}, "root_mean_square_fermi_speed_1e6_m_per_s": 1.08, "states_of_both_spins_at_fermi_level_per_eV_per_atom": 0.21, "electron_phonon_coupling_lambda": 0.59, "transport_electron_phonon_coupling": 0.95, "phonon_energy_below_which_half_of_the_transport_coupling_lies_meV": 6.8, "phonon_energy_below_which_half_of_the_resistivity_at_77K_lies_meV": 6.5}, "ground_state": {"method": "r²SCAN+rVV10", "program": "dft", "energy_above_hull_meV_per_atom": 0, "magnetic_order": "none"}, "notes_on_the_results": {"notes": ["The ground state is a semimetal, whose bands overlap by under 0.5 eV, so the values depend strongly on where the functional puts the bands' edges. Two such crystals that we compared with measurements got only about a third of their measured resistivities.", "The values aren't for the structure given, but for the one to which it relaxes again in PBEsol without dispersion forces or spin–orbit coupling, where its volume is 4.3% smaller, its atoms move by up to 0.26 Å and its space group becomes P4/nmm. Any axes are those of the new cell.", "In μΩ cm, the resistivity is 1207 times the transport coupling, λ_tr, over the square of the plasma energy in eV, times 0.99 for how fully 300 K excites the phonons, and times 0.78 for the rest: the current favours the states that scatter least, and the bands change within kT of the Fermi level. The rise with temperature and the value at 77 K are by Ziman's formula, which at 77 K lay 10 to 80% above the full Boltzmann equation in our tests.", "The wire is a square one along a, the best of three directions at right angles, whose walls scatter every electron diffusely. Wires in other directions may differ: in our two tests on cubic metals, they gave up to 7% more in NiAl, and about twice as much in ReO₃.", "The mean free path isn't scaled to the converged plasma energy, and its convergence with the mesh for the Fermi surface wasn't checked. With an eighth of the points on the mesh for the Fermi surface, the resistivity comes out 7% lower, and changes by up to 8% along single directions, and the wire's differs by 3%. That is usually mostly the coarser mesh's own error, and no error bar. The full mesh's density of states is within 3% of the converged one. There were 2 runs, in which the phonons' mesh, the k-points and the Fermi surface's mesh stood for supercells of the following widths. At 13, 38 and 102 Å, the softest phonons depended much on their interpolation, and λ was 0.58. The run at 16, 31 and 94 Å gave this result. At q = (0, 0, 0.5), q = (0, 0.5, 0.5), q = (0.25, 0, 0) and q = (0.25, 0.5, 0) in the reciprocal axes of the cell that it relaxes to, in another space group, where a distortion would double the primitive cell, the phonons are merely interpolated, so an instability there could be missed. Plainly interpolated, some phonons would be imaginary, and only their correction on a finer mesh of k-points makes them real, so λ is rougher than usual.", "The remaining notes are on the crystal's structure and ground state.", "The ground state's bands, in r²SCAN+rVV10, touch or overlap only slightly, and that functional can close a real gap."]}, "run_times": {"this_property": ["PBEsol single point (12 atoms, 24 k-points): 12 s on 4 vCPUs (AMD EPYC).", "PBEsol relaxation (12 atoms, 60 k-points, 11 steps): 53 s on 4 vCPUs (AMD EPYC).", "PBEsol relaxation, 2 runs (12 atoms): 19 s (108 k-points, 6 steps) and 25 s (270 k-points, 4 steps) on 16 vCPUs (AMD EPYC).", "PBEsol+SOC DFPT electron–phonon coupling with its ground state, Boltzmann resistivity and Eliashberg equations, 2 runs (12 atoms): 3.5 h (64 k-points, 8-point q-mesh, 1,728-point fine k- and q-mesh) and 6.8 h (108 k-points, 4-point q-mesh, 2,048-point fine k- and q-mesh) on 60 vCPUs (Intel Xeon).", "Together these used 619 vCPU-hours."]}}